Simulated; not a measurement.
{"formula": "HfNiAl3", "space_group": "Pnma", "property": "plasma frequency and Fermi velocity", "method": {"name": "r²SCAN", "program": "The DFT code and BoltzTraP2 26.3.1", "known_error": "In our tests on 28 metals, its plasma frequencies missed the measured ones by 13% in the median and were mostly too high, most of all in the magnets Fe and FeSn, at 1.7 and 2.6 times the measured."}, "notes": ["BoltzTraP2 interpolated the bands from 319 irreducible k-points. The sums over the Fermi surface are at 300 K, without spin–orbit coupling. The plasma frequency is Drude's, unscreened. All electrons are taken to have one mean free path λ, which isn't calculated. Correlations that make electrons heavier are left out."], "values": {"plasma_frequency_eV": 3.27, "rms_fermi_velocity_1e5_m_per_s": 4.19, "resistivity_times_mean_free_path_1e-16_ohm_m2": 20.3, "lowest_plasma_frequency_eV": 2.52, "highest_plasma_frequency_eV": 4.39, "resistivity_times_mean_free_path_along_best_axis_1e-16_ohm_m2": 11.6, "resistivity_times_mean_free_path_along_worst_axis_1e-16_ohm_m2": 33.3}, "structure": {"cell": {"a": 7.896, "b": 3.875, "c": 10.188}, "sites": [["Hf", "4c", 0.1801, 0.25, 0.0087], ["Ni", "4c", 0.1076, 0.25, 0.3545], ["Al", "4c", 0.0582, 0.25, 0.5822], ["Al", "4c", 0.3568, 0.25, 0.7157], ["Al", "4c", 0.3901, 0.25, 0.2976]], "relaxed_in": "r²SCAN", "starting_structure": "a calculated one from the Alexandria database"}, "ground_state": {"method": "r²SCAN", "program": "dft", "energy_above_hull_meV_per_atom": 72, "magnetic_order": "none"}, "notes_on_the_results": {"notes": ["The plasma frequency is 4.39 eV along b, 2.53 along c and 2.52 along a, with a root mean square of 3.27. On their own k-mesh, these sums have 0.36 states per eV and atom at the Fermi level.", "The resistivity times λ is 11.6 × 10⁻¹⁶ Ω m² along b, 31.8 along c and 33.3 along a, with a harmonic mean of 20.3."]}, "run_times": {"this_property": ["r²SCAN single point with band energies, 5 runs (20 atoms, 144 k-points): from 13 s (bands at 54 k-points) to 35 s (bands at 135 k-points) on 16 vCPUs (AMD EPYC), summing to 2.2 min.", "BoltzTraP2, band interpolation and Boltzmann transport, 3 runs (20 atoms): from 2 s (8 bands, 54 irreducible k-points) to 3 s (11 bands, 319 irreducible k-points) on 4 vCPUs (AMD EPYC), summing to 8 s.", "Together these used 37 vCPU-minutes."]}}